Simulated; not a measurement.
{"formula": "K2ZnTe2", "space_group": "Ibam", "property": "infrared spectrum", "method": {"name": "r²SCAN+rVV10, from the harmonic vibrations at Γ and the Born charges, with the response to a field in r²SCAN", "program": "dft", "known_error": "In our tests of r²SCAN on 200 measured infrared and Raman lines of 41 crystals, half of the frequencies were within 1.6% and nine in ten within 7%, soft ones worst, but no intensity was compared with a measurement."}, "notes": ["By symmetry, the optical modes are 4Ag + 5B1g + 3B2g + 3B3g, seen in Raman spectra alone; 2B1u + 4B2u + 4B3u, seen in infrared spectra alone; and 2Au, seen in neither.", "Only a few kinds of bond are examined in naming a mode's motion, so it may also stretch others.", "The lines are at their harmonic, transverse frequencies. Stability away from Γ wasn't calculated. Intensities are areas, averaged over directions and for a mole of the formula as it's written. A relative one has the largest as 100, and is null where symmetry forbids the line. Brackets give the direction of the field that is absorbed. Only the main shares of the kinetic energy are given.", "The values leave out spin–orbit coupling.", "The remaining notes are on the crystal's structure and ground state.", "The gap in r²SCAN+rVV10 is typically 20 to 30% too narrow, by our tests.", "With spin–orbit coupling a gap in r²SCAN+rVV10 is usually too narrow, so it needn't be nearer the real one than the gap without."], "values": {"infrared_active_lines": 10, "strongest_line_cm-1": 146, "its_intensity_km_per_mol": 196, "total_intensity_km_per_mol": 553, "highest_polar_longitudinal_frequency_cm-1": 185, "lines": [{"frequency_cm-1": 50, "symmetry": "B1g", "relative_intensity": null, "raman_active": true, "kinetic_energy": "Te 94%"}, {"frequency_cm-1": 58, "symmetry": "Ag", "relative_intensity": null, "raman_active": true, "kinetic_energy": "Te 82%, K 18%"}, {"frequency_cm-1": 69, "symmetry": "B3g", "relative_intensity": null, "raman_active": true, "kinetic_energy": "Te 66%, K 20%"}, {"frequency_cm-1": 69, "symmetry": "B2u (∥ b)", "relative_intensity": 0, "raman_active": false, "kinetic_energy": "Te 85%"}, {"frequency_cm-1": 74, "symmetry": "B2g", "relative_intensity": null, "raman_active": true, "kinetic_energy": "Te 66%, Zn 31%"}, {"frequency_cm-1": 75, "symmetry": "B3u (∥ a)", "relative_intensity": 0, "raman_active": false, "kinetic_energy": "Te 68%, K 18%"}, {"frequency_cm-1": 81, "symmetry": "B1g", "relative_intensity": null, "raman_active": true, "kinetic_energy": "Te 48%, K 37%, Zn 16%"}, {"frequency_cm-1": 90, "symmetry": "B3g", "relative_intensity": null, "raman_active": true, "kinetic_energy": "K 68%, Zn 29%"}, {"frequency_cm-1": 92, "symmetry": "Au", "relative_intensity": null, "raman_active": false, "kinetic_energy": "K 69%, Te 31%"}, {"frequency_cm-1": 93, "symmetry": "B3u (∥ a)", "relative_intensity": 16, "raman_active": false, "kinetic_energy": "K 76%, Te 24%"}, {"frequency_cm-1": 98, "symmetry": "B1u (∥ c)", "relative_intensity": 33, "raman_active": false, "kinetic_energy": "K 80%"}, {"frequency_cm-1": 99, "symmetry": "B2u (∥ b)", "relative_intensity": 9, "raman_active": false, "kinetic_energy": "K 81%"}, {"frequency_cm-1": 104, "symmetry": "B2g", "relative_intensity": null, "raman_active": true, "kinetic_energy": "K 85%"}, {"frequency_cm-1": 106, "symmetry": "Ag", "relative_intensity": null, "raman_active": true, "kinetic_energy": "K 84%, Te 16%"}, {"frequency_cm-1": 106, "symmetry": "B1g", "relative_intensity": null, "raman_active": true, "kinetic_energy": "K 72%, Te 17%"}, {"frequency_cm-1": 118, "symmetry": "B1g", "relative_intensity": null, "raman_active": true, "kinetic_energy": "K 80%, Te 20%"}, {"frequency_cm-1": 118, "symmetry": "Ag", "relative_intensity": null, "raman_active": true, "kinetic_energy": "K 57%, Te 43%"}, {"frequency_cm-1": 120, "symmetry": "B3u (∥ a)", "relative_intensity": 47, "raman_active": false, "kinetic_energy": "K 75%, Te 24%"}, {"frequency_cm-1": 123, "symmetry": "Au", "relative_intensity": null, "raman_active": false, "kinetic_energy": "Te 69%, K 31%"}, {"frequency_cm-1": 129, "symmetry": "B2u (∥ b)", "relative_intensity": 39, "raman_active": false, "kinetic_energy": "K 83%, Te 17%"}, {"frequency_cm-1": 138, "symmetry": "B3g", "relative_intensity": null, "raman_active": true, "kinetic_energy": "Zn 57%, Te 30%", "motion": "stretches Zn–Te"}, {"frequency_cm-1": 140, "symmetry": "Ag", "relative_intensity": null, "raman_active": true, "kinetic_energy": "Te 60%, K 40%"}, {"frequency_cm-1": 142, "symmetry": "B2g", "relative_intensity": null, "raman_active": true, "kinetic_energy": "Zn 54%, Te 33%", "motion": "stretches Zn–Te"}, {"frequency_cm-1": 146, "symmetry": "B1u (∥ c)", "relative_intensity": 100, "raman_active": false, "kinetic_energy": "Zn 78%, Te 22%", "motion": "stretches Zn–Te"}, {"frequency_cm-1": 165, "symmetry": "B3u (∥ a)", "relative_intensity": 13, "raman_active": false, "kinetic_energy": "Zn 69%, Te 19%", "motion": "stretches Zn–Te"}, {"frequency_cm-1": 170, "symmetry": "B2u (∥ b)", "relative_intensity": 24, "raman_active": false, "kinetic_energy": "Zn 70%, Te 25%", "motion": "stretches Zn–Te"}, {"frequency_cm-1": 190, "symmetry": "B1g", "relative_intensity": null, "raman_active": true, "kinetic_energy": "Zn 74%, Te 22%", "motion": "stretches Zn–Te"}]}, "structure": {"cell": {"a": 7.217, "b": 13.979, "c": 6.883}, "sites": [["K", "8j", 0.1841, 0.359, 0], ["Zn", "4a", 0, 0, 0.25], ["Te", "8j", 0.1959, 0.1076, 0]], "relaxed_in": "r²SCAN+rVV10", "starting_structure": "a calculated one from the Materials Project"}, "ground_state": {"method": "r²SCAN+rVV10", "program": "dft", "energy_above_hull_meV_per_atom": 0, "magnetic_order": "none"}, "notes_on_the_results": {"notes": ["The Born charges, as means over directions and each element's atoms, are 1.13 for K, 1.76 for Zn and −2.01 for Te. A line's dipole needn't follow from the mean Born charges, since their principal values run from 1.27 to 2.71 for Zn and from −2.45 to −1.27 for Te."]}, "run_times": {"this_property": ["r²SCAN+rVV10 finite-difference Γ-point phonons with their ground state (10 atoms, 48 k-points): 2.3 min on 4 vCPUs (Intel Xeon 6975P-C).", "r²SCAN DFPT permittivity and Born charges with their ground state (10 atoms, 48 k-points, further k-points of its own for the field's response): 22 s on 4 vCPUs (Intel Xeon 6975P-C).", "Together these used 11 vCPU-minutes."]}}